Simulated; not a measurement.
{"formula": "CrTaO4", "space_group": "Cmmm", "property": "band gap", "method": {"name": "HSE06, without phonons or spin–orbit coupling, but for the values that name the coupling", "program": "dft", "known_error": "In our tests on 44 magnetic insulators of 3d metals, HSE06 missed the measured gap, mostly an edge of absorption, by 0.7 eV on average, and was usually too wide."}, "notes": ["Whether the gap is direct is judged in the zone of the magnetic cell, which is twice as large as the crystal's primitive cell and folds its bands.", "Excitations within a partly filled d shell can absorb light far below this gap.", "That is with the moments along c, and is only an estimate, since a magnet's band edges may be other states in the two methods.", "The remaining notes are on the crystal's structure and ground state.", "r²SCAN+U can choose the wrong magnetic order, or give one to a crystal that really has none."], "caution": "The crystal's structure or ground state is in some doubt; see the notes after the results.", "structure": {"cell": {"a": 6.471, "b": 6.583, "c": 3.06}, "sites": [["Cr", "2a", 0, 0, 0], ["Ta", "2c", 0.5, 0, 0.5], ["O", "4h", 0.1968, 0, 0.5], ["O", "4i", 0, 0.3051, 0]], "relaxed_in": "r²SCAN+U (U = 1 eV on Cr)", "starting_structure": "a calculated one from the Alexandria database"}, "values": {"band_gap_eV": 2.68, "gap_type": "indirect", "least_direct_gap_eV": 2.72, "band_gap_with_spin_orbit_eV": 2.68, "sizes_of_the_largest_moments_within_atomic_spheres_μB": {"Cr": 2.48}}, "measured": ["Measured on CrTaO4 (alloy, P42/mnm): band gap 2.82 eV (UV-vis diffuse reflectance)."], "ground_state": {"method": "r²SCAN+U", "program": "dft", "energy_above_hull_meV_per_atom": 24, "band_gap_eV": 1.38, "band_gap_with_spin_orbit_eV": 1.39, "magnetic_order": "antiferromagnetic"}, "notes_on_the_results": {"notes": ["Spin–orbit coupling doesn't change the gap in r²SCAN+U on this structure, and so is taken not to change HSE06's.", "The remaining notes are on the crystal's structure and ground state.", "The crystal lies 24 meV per atom above another structure of this formula, one from the Materials Project in space group I4_1md."]}, "run_times": {"this_property": ["HSE06 single point with band energies (12 atoms, 70 k-points, bands at 6 k-points, spin-polarised): 21 s on 16 vCPUs (AMD EPYC)."]}}